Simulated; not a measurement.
{"formula": "Cu8Zn3Si", "space_group": "P1", "property": "orbital make-up of the electronic states", "method": {"name": "r²SCAN, with Löwdin's projections of the states", "program": "our DFT code", "known_error": "In our tests on 61 crystals, our DFT code and VASP agreed within 0.05 eV on a centre and 1 point on a share nine times in ten, but another choice of orbitals often changes a share by 10 to 60% of itself, and typically moves a centre by 0.1 eV, or by 0.3 for an early metal's d and 0.7 for a metal's p."}, "notes": ["Our DFT code projects the states on free atoms' orbitals, made orthogonal by Löwdin's method, and our own script averages over energy, so counts and shares are approximate.", "A shell's centre is the mean energy of the middle 80% of its filled states, over all its element's atoms, and its marks are the means around their 10% and 90% points. Its count includes its share of the bonds, so a formally empty shell has one too.", "In our tests against measurement (in arXiv:1505.05245 and arXiv:2007.11150), r²SCAN put the d states of Zn and Cd 1.6 to 3.2 eV too high.", "Energies are from the Fermi level, and states are counted down to −12 eV, or −17 for Zn 3d and Si 3p. A shell may have gaps between its marks, so its centre is a mean and needn't be a level. Weight in a distant band can pull a mark far out, and the centre too.", "Densities of states are of both spins, and are converged to about 5%, except beside narrow peaks and in dips. Those at the Fermi level are averaged over about 0.1 eV, so beside a steep edge they take in its tail."], "caution": "Some of these results are doubtful; see the notes after them.", "structure": {"cell": {"a": 4.425, "b": 5.102, "c": 6.854, "alpha": 78.88, "beta": 78.31, "gamma": 73.7}, "sites": [["Cu", "1a", 0, 0, 0], ["Cu", "1a", 0.0065, 0.1636, 0.3393], ["Cu", "1a", 0.0175, 0.8327, 0.6656], ["Cu", "1a", 0.5006, 0.4981, 0.4985], ["Cu", "1a", 0.508, 0.3234, 0.1744], ["Cu", "1a", 0.5107, 0.6639, 0.83], ["Cu", "1a", 0.5131, 0.1612, 0.8302], ["Cu", "1a", 0.9872, 0.6714, 0.3352], ["Zn", "1a", 0.0058, 0.3356, 0.6679], ["Zn", "1a", 0.0164, 0.4945, 0.0051], ["Zn", "1a", 0.4903, 0.8303, 0.1622], ["Si", "1a", 0.5207, 0.9923, 0.5058]], "relaxed_in": "r²SCAN", "starting_structure": "a calculated one from the Alexandria database"}, "values": {"filled_shells": {"Cu 3d": {"electrons_per_atom": 9.8, "centre_eV": -3.44, "lower_mark_eV": -4.8, "upper_mark_eV": -2.3}, "Zn 3d": {"electrons_per_atom": 10.0, "centre_eV": -7.85, "lower_mark_eV": -8.2, "upper_mark_eV": -7.1}, "Si 3p": {"electrons_per_atom": 3.6, "centre_eV": -4.57, "lower_mark_eV": -8.0, "upper_mark_eV": -0.9}}, "states_at_the_fermi_level_per_eV_per_atom": 0.26, "mean_states_per_eV_per_atom_in_ranges_from_the_fermi_level": {"−1.5 to 0 eV": 0.31, "−0.3 to 0 eV": 0.27, "0 to 0.3 eV": 0.26, "0 to 1.5 eV": 0.23}, "shares_at_the_fermi_level_percent": {"Cu 3d": 21, "Si 3p": 13, "Zn 3d": 1, "the rest": 66}, "states_at_the_fermi_level_per_eV_per_atom_of_its_element": {"Cu 3d": 0.08, "Zn 3d": 0.007, "Si 3p": 0.41}}, "ground_state": {"method": "r²SCAN", "program": "our DFT code", "energy_above_hull_meV_per_atom": 27, "magnetic_order": "none"}, "notes_on_the_results": {"notes": ["Within 1.5 eV of the Fermi level the density of states, per eV and atom and averaged over about 0.1 eV, is highest (0.37) at the lower end of that range. Within 1.5 eV of the Fermi level it is lowest (0.20) at +1.35 eV.", "The rest of the states lies in shells that aren't named, such as most elements' outer s, or in no orbital, as between the atoms. At the Fermi level it is so large that the named shells are a poor description. Most metals' empty p shells aren't projected on, so their neighbours' counts and shares take in part of that weight."]}, "run_times": {"this_property": ["Our DFT code, r²SCAN single point with density of states (12 atoms, 432 k-points, 2,240-point k-mesh for the density of states): 5.8 min on 16 vCPUs (AMD EPYC)."]}}